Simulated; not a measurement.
{"formula": "ScNi6P4", "space_group": "P-6m2", "property": "phonon-limited electrical resistivity", "method": {"name": "Harmonic phonons and their coupling to the electrons by linear response in r²SCAN, without spin–orbit coupling, and then the Boltzmann equation, whose result our own script scales to the converged plasma energy", "program": "dft", "known_error": "In our tests it gave 0.35 to 1.6 times the measured resistivities of 37 compounds, and typically 0.85 times."}, "notes": ["The mesh of phonons stands for a supercell 13 Å wide. The electrons' smearing of 0.4 eV, with which the phonons were calculated, can hide a weak charge-density wave. For the sums over the Fermi surface, the phonons and their coupling were interpolated onto a much denser mesh.", "The resistivity that is given without an axis is the inverse of the conductivity's mean over directions, the mean free path is a mean too, and the plasma energy a root mean square.", "In our tests on 20 superconductors, λ in r²SCAN was typically 1.5 times the value inferred from experiment."], "caution": "Some of these results are doubtful; see the notes after them.", "structure": {"cell": {"a": 6.554, "c": 3.491}, "sites": [["Sc", "1a", 0, 0, 0], ["Ni", "3j", 0.5366, 0.4634, 0], ["Ni", "3k", 0.2004, 0.7996, 0.5], ["P", "1c", "1/3", "2/3", 0], ["P", "3k", 0.8156, 0.1844, 0.5]], "relaxed_in": "r²SCAN", "starting_structure": "a calculated one from the Alexandria database"}, "values": {"resistivity_300K_microohm_cm": 35, "resistivity_by_axis_300K_microohm_cm": {"a": 43, "c": 25}, "resistivity_rise_300K_percent_per_K": 0.38, "resistivity_77K_microohm_cm": 4.8, "resistivity_of_8nm_wire_along_best_of_three_axes_300K_microohm_cm": 40, "current_weighted_mean_free_path_300K_nm": 5.3, "drude_lifetime_300K_fs": 13, "electronic_thermal_conductivity_by_wiedemann_franz_300K_W_per_m_K": 21, "plasma_energy_eV": 3.3, "plasma_energy_by_axis_eV": {"a": 3.0, "c": 3.8}, "root_mean_square_fermi_speed_1e6_m_per_s": 0.37, "states_of_both_spins_at_fermi_level_per_eV_per_atom": 0.36, "electron_phonon_coupling_lambda": 0.32, "transport_electron_phonon_coupling": 0.34, "phonon_energy_below_which_half_of_the_transport_coupling_lies_meV": 19, "phonon_energy_below_which_half_of_the_resistivity_at_77K_lies_meV": 15}, "ground_state": {"method": "r²SCAN", "program": "dft", "energy_above_hull_meV_per_atom": 57, "magnetic_order": "none"}, "notes_on_the_results": {"notes": ["The density of states is averaged over much less than 0.1 eV, and a mean over that range differs from it.", "In μΩ cm, the resistivity is 1207 times the transport coupling, λ_tr, over the square of the plasma energy in eV, times 0.93 for how fully 300 K excites the phonons, and times 1.00 for the rest: the current favours the states that scatter least, and the bands change within kT of the Fermi level. The rise with temperature and the value at 77 K are by Ziman's formula, which at 77 K lay 10 to 80% above the full Boltzmann equation in our tests.", "The wire is a square one along c, the best of three directions at right angles, whose walls scatter every electron diffusely. Wires in other directions may differ: in our two tests on cubic metals, they gave up to 7% more in NiAl, and about twice as much in ReO₃.", "The mean free path isn't scaled to the converged plasma energy, and its convergence with the mesh for the Fermi surface wasn't checked. With an eighth of the points on the mesh for the Fermi surface, the resistivity comes out 2% lower, and changes by up to 2% along single directions, and the wire's differs by 1%. The full mesh's density of states is within 3% of the converged one. The phonons' own mesh wasn't refined."]}, "run_times": {"this_property": ["r²SCAN single point, 2 runs (11 atoms): 8 s (112 k-points) and 22 s (896 k-points) on 4 vCPUs (Intel Xeon).", "r²SCAN relaxation (11 atoms, 396 k-points, 3 steps): 8 s on 16 vCPUs (Intel Xeon).", "r²SCAN DFPT electron–phonon coupling with its ground state, Boltzmann resistivity and Eliashberg equations (11 atoms, 432 k-points, 16-point q-mesh, 5,488-point fine k- and q-mesh): 11 min on 60 vCPUs (Intel Xeon).", "Together these used 11 vCPU-hours."]}}